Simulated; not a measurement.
{"formula": "KMnTe2", "space_group": "I-4m2", "property": "band gap", "method": {"name": "HSE06, without phonons or spin–orbit coupling", "program": "dft", "known_error": "In our tests HSE06 and r²SCAN disagreed on which magnets are half-metals, as on Co₂MnSi and Co₂FeSi, and we have no test of one spin's gap against measurement."}, "notes": ["HSE06 exaggerates a metal's splitting of the spins, and can make a half-metal of one that really has no such gap, or no moments.", "The calculation keeps the crystal's symmetry, so it could miss a gap that needs orbitals or charges to order, or atoms to pair.", "The remaining notes are on the crystal's structure and ground state.", "r²SCAN+rVV10 can give a metal moments that are too large, or that the real one lacks, and can choose the wrong order."], "caution": "The crystal's structure or ground state is in some doubt; see the notes after the results.", "values": {"band_gap_eV": 0.0, "gap_of_one_spin_eV": 2.72}, "structure": {"cell": {"a": 4.232, "c": 14.614}, "sites": [["K", "2a", 0, 0, 0], ["Mn", "2c", 0, 0.5, 0.25], ["Te", "4e", 0, 0, 0.359]], "relaxed_in": "r²SCAN+rVV10", "starting_structure": "a calculated one from the Materials Project"}, "ground_state": {"method": "r²SCAN+rVV10", "program": "dft", "energy_above_hull_meV_per_atom": 125, "band_gap_eV": 0.0, "band_gap_with_spin_orbit_eV": 0.0, "magnetic_order": "ferromagnetic"}, "notes_on_the_results": {"notes": ["It is a half-metal in HSE06: the minority spin has a gap of 2.72 eV, with the Fermi level about 0.5 eV above the gap's lower edge.", "In r²SCAN+rVV10 it is a half-metal too.", "The remaining notes are on the crystal's structure and ground state.", "The Mn ions lie on a symmetry axis and, by a rough count from the net moment, may have their d level partly filled, and no run started from a Jahn–Teller distortion that alternates from ion to ion. So r²SCAN+rVV10 could have missed a gap that needs such a distortion, or an order of the orbitals or charges."]}, "run_times": {"this_property": ["HSE06 single point with band energies, 2 runs (4 atoms, 147 k-points, bands at 6 k-points, spin-polarised): 2.4 to 2.7 min each on 16 vCPUs (AMD EPYC).", "PBEsol+U single point, 2 runs (4 atoms, 25 k-points, spin-polarised): 5 s each on 4 vCPUs (AMD EPYC).", "PBEsol+U search for the lowest filling of the orbitals (4 atoms, 25 k-points, spin-polarised, light settings): 3 s on 4 vCPUs (AMD EPYC).", "Together these used 82 vCPU-minutes."]}}